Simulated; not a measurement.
{"formula": "ZrSiO4", "space_group": "I4_1/amd", "property": "a dopant's or impurity's charge states, levels and formation energy", "of": {"defect": "In on Zr's site"}, "series": ["Guests on Zr's site in ZrSiO4 (I4_1/amd)", "In on Zr's site in different crystals"], "results": {"r²SCAN": {"method": {"name": "r²SCAN supercell at one k-point, searched from several starting structures in PBEsol, corrected for its size, and set against HSE06's band edges, with the energies of the states that are stable or nearly so from a larger supercell of 252 atoms", "program": "VASP 6.6.1 for the supercells and the alignment of the band edges, and our DFT code for the host's permittivities, gap in HSE06 and competing phases, with our own scripts for the search, the relaxations and the size correction", "known_error": "As it's run here, 23 levels of single acceptors were 0.20 eV from measured ones on average, or 48% of their mean depth, and mostly too deep. It gave no value for 1 more, which may be the harder ones. The tests of the method as it's run here weren't blind: the calculation, and our rules for which values count, were refined after results on those cases had been seen, though nothing was fitted to them. With earlier builds and no larger supercell, a blind test missed our pass mark on 15 acceptors, whose depths were 0.20 eV from measured ones on average (75% of the mean depth), and mostly too large. Localised holes have come out as much as 0.8 eV too deep, which for Zn in Ga₂O₃ was 108% of the measured depth. Formation energies were checked only for 8 interstitial 3d metals in Si, and were 0.43 eV (16%) from measured ones on average, and mostly too low.", "formation_energies": "They are VASP's, all lowered by 0.08 eV, which is our DFT code's difference from it on single points at a charge of −1, each with its own elements. That is because VASP's PAW files here are lighter."}, "values": {"host_band_gap_in_HSE06_eV": 6.45, "stable_charges": [0, -1], "further_charges_may_be_stable": true, "transition_levels": [{"charges": "0/-1", "rests_on": "the carrier's orbital in the distorted cell without it, which avoids self-interaction", "above_valence_band_eV": 0.89, "below_conduction_band_eV": 5.56, "kind": "hole localised at the defect"}], "formation_energy_with_fermi_level_at_valence_band_top_eV": {"+1": 2.61, "0": 2.52, "-1": 3.4}, "formation_energy_with_fermi_level_in_mid_gap_eV": 0.18, "growth_for_these_energies": {"favours_the_defect": "most", "chemical_potentials_from_elements_at_0_K_eV": {"In": -2.98, "Zr": -9.17}, "in_equilibrium_with": ["O₂ gas at 1000 K and 1 bar", "solid In₂Si₂O₇ from the Materials Project"]}, "unpaired_electrons": {"0": 1, "-1": 0}, "capture_of_a_carrier": {"charge_before": 0, "captures": "electron", "zero_phonon_line_eV": 5.56, "relaxation_energy_eV": 1.25, "mean_phonon_energy_meV": 69, "huang_rhys_factor": 18.1, "classical_barrier_to_nonradiative_capture_eV": 3.7, "emission_peak_if_radiative_eV": 4.31, "emission_width_at_300_K_eV": 0.74}}, "bader_charges": {"method": "Bader's partition of r²SCAN's density in our DFT code, on VASP's structures and spins, in units of e. They are usually much smaller than formal charges.", "by_the_cell's_charge": {"−1": {"guest": 2.13, "atom_that_it_replaces": 2.77, "nearest_neighbours": [{"element": "O", "count": 8, "mean_charge": -1.53, "in_the_perfect_crystal": -1.52}]}}}, "second_code": {"method": "Our DFT code repeated the stable states in r²SCAN as single points on VASP's structures and spins, with its own PAW files and its own energies of the elements. It then searched each for a lower electronic state, with the spin free and the atoms held. The structures, the band edges, any change in a larger supercell and any hydrogen-like estimate are taken from the first calculation, so those aren't checked. For a localised carrier only the closed shell at its structure was repeated, since its energy is taken from that.", "levels_above_valence_band": {"(0/−1)": {"VASP_eV": 0.89, "dft_eV": 0.89, "difference_as_percent_of_the_gap": 0.0}}, "formation_energy_from_the_elements_in_mid_gap": {"VASP_eV": 6.44, "dft_eV": 6.37, "difference_as_percent": -1.2}, "search_by_charge": {"−1": "It found no state more than 0.05 eV lower."}}}, "HSE06": {"method": {"name": "HSE06 supercell at one k-point, with the atoms relaxed from where r²SCAN left them after a search in PBEsol, and corrected for its size, with r²SCAN's changes of energy in a larger supercell of 252 atoms", "program": "Our DFT code, after the semilocal runs in VASP 6.6.1, with our own scripts for the search, the relaxations and the size correction", "known_error": "As it's run here, 22 levels of single acceptors were 0.12 eV from measured ones on average, or 29% of their mean depth. It gave no value for 2 more, which may be the harder ones. The tests of the method as it's run here weren't blind: the calculation, and our rules for which values count, were refined after results on those cases had been seen, though nothing was fitted to them. It usually binds a localised hole less deeply than the study in r²SCAN does."}, "values": {"host_band_gap_eV": 6.46, "stable_charges": [1, -1], "further_charges_may_be_stable": true, "transition_levels": [{"charges": "+1/-1", "above_valence_band_eV": 0.53, "below_conduction_band_eV": 5.92}]}}, "DD-RSH-CAM": {"method": {"name": "DD-RSH-CAM supercell at one k-point, with the atoms relaxed from where r²SCAN left them after a search in PBEsol, and corrected for its size, with r²SCAN's changes of energy in a larger supercell of 252 atoms", "program": "Our DFT code, after the semilocal runs in VASP 6.6.1, with our own scripts for the search, the relaxations and the size correction", "known_error": "As it's run here, 20 levels of single acceptors were 0.53 eV from measured ones on average, or 122% of their mean depth, and mostly too deep. We count that as a miss. It gave no value for 4 more, which may be the harder ones. The tests of the method as it's run here weren't blind: the calculation, and our rules for which values count, were refined after results on those cases had been seen, though nothing was fitted to them. Localised holes have come out over 1 eV too deep, which for Li in MgO is over 150% of the measured depth."}, "values": {"host_band_gap_eV": 8.0, "stable_charges": [1, 0, -1], "further_charges_may_be_stable": true, "transition_levels": [{"charges": "+1/0", "above_valence_band_eV": 1.52, "below_conduction_band_eV": 6.47}, {"charges": "0/-1", "above_valence_band_eV": 1.58, "below_conduction_band_eV": 6.41}], "capture_of_a_carrier": {"charge_before": 0, "captures": "electron", "zero_phonon_line_eV": 6.41, "relaxation_energy_eV": 1.55, "mean_phonon_energy_meV": 73, "huang_rhys_factor": 21.1, "classical_barrier_to_nonradiative_capture_eV": 3.83, "emission_peak_if_radiative_eV": 4.87, "emission_width_at_300_K_eV": 0.84}}}}, "formation_energy_from_the_elements_in_mid_gap": {"about": "The guest comes from its element at 0 K, and any atom that it replaces returns to its own, so no compound limits their chemical potentials. The Fermi level is in the middle of HSE06's gap, and each method has its own lowest charge there. The elements have r²SCAN's structures and magnetic orders in each method, but for weak moments and moves worth under 0.05 eV, and any change that r²SCAN found in a larger supercell is added in each. Unless it's noted otherwise, the r²SCAN and rev-vdW-DF2 values are VASP's, shifted by our DFT code's difference from it on single points in r²SCAN. The HSE06 value comes from the same code and supercells as its levels, with no dispersion forces. The rev-vdW-DF2 value comes from single points in VASP on r²SCAN's structures and spins, at each charge within 0.5 eV of the lowest in r²SCAN. HSE06's and rev-vdW-DF2's formation energies haven't been checked against measurements. HSE06's value rests on elemental Zr, and a hybrid is poorly suited to a metal with partly filled d bands.", "r²SCAN": {"program": "VASP, shifted towards our DFT code", "charge": -1, "energy_eV": 6.37}, "HSE06": {"program": "our DFT code", "charge": -1, "energy_eV": 6.58, "by_charge_with_fermi_level_at_valence_band_top_eV": {"+1": 8.74, "−1": 9.81}}, "rev-vdW-DF2": {"program": "VASP, shifted towards our DFT code", "charge": -1, "energy_eV": 6.39}, "agreement": {"on_the_sign": "they agree", "spread_eV": 0.21, "spread_as_percent_of_the_mean_size": 3}}, "explaining_quantities": {"about": "These are for the first supercell, and the charges that came out stable, except those whose energy is only an estimate. Each functional relaxes from the last one's structure, and stops once it's predicted to gain under 8 meV more (16 in r²SCAN, after its first step), so distances may be a few hundredths of an Å off its own minimum, or still the last one's. One k-point can split bonds that should be equal, by as much as 6% for a soft centre in a narrow gap, and so a splitting of that size doesn't show a real distortion. A guest's move off its site may be false too. Orbitals are Kohn–Sham ones at the supercell's one k-point, which misses the band edges, and count from that functional's own valence-band top with no correction for the cell's charge, so they aren't transition levels. The nearest atoms needn't all be bonded.", "host_band_edges_on_r²SCAN's_structure_with_the_mean_potentials_aligned": {"r²SCAN": {"valence_band_top_eV": 0.0, "conduction_band_bottom_eV": 5.23}, "HSE06": {"valence_band_top_eV": -0.82, "conduction_band_bottom_eV": 5.63}}, "host_static_permittivity_in_r²SCAN_principal_values": [11.9, 12.6, 12.6], "r²SCAN": {"moments_and_shares": "within VASP's atomic spheres", "nearest_atoms_of_the_replaced_atom_Å": {"O": [2.13, 2.13, 2.13, 2.13, 2.28, 2.28, 2.28, 2.28]}, "by_charge": {"0": {"nearest_atoms_Å": {"O": [2.12, 2.16, 2.17, 2.17, 2.28, 2.3, 2.31, 2.69]}, "guest_off_its_site_Å": 0.11, "largest_move_of_a_host_atom_Å": 0.33, "percent_of_the_trapped_carrier_on_the_guest": 1}, "-1": {"nearest_atoms_Å": {"O": [2.16, 2.16, 2.16, 2.16, 2.36, 2.36, 2.36, 2.36]}, "guest_off_its_site_Å": 0.0, "largest_move_of_a_host_atom_Å": 0.09, "the_cell's_moment_μB": 0, "highest_filled_orbital": {"eV": 0.03, "percent_on_the_guest": 0}, "lowest_empty_orbital": {"eV": 5.25, "percent_on_the_guest": 0}}}}, "HSE06": {"moments_and_shares": "Hirshfeld's and Voronoi's, in our DFT code", "nearest_atoms_of_the_replaced_atom_Å": {"O": [2.14, 2.14, 2.14, 2.14, 2.27, 2.27, 2.27, 2.27]}, "by_charge": {"+1": {"nearest_atoms_Å": {"O": [2.09, 2.17, 2.21, 2.24, 2.28, 2.43, 2.61]}, "guest_off_its_site_Å": 0.26, "largest_move_of_a_host_atom_Å": 0.94, "the_cell's_moment_μB": 0, "highest_filled_orbital": {"eV": -0.02, "percent_on_the_guest": 0}, "lowest_empty_orbital": {"eV": 5.23, "percent_on_the_guest": 0}}, "-1": {"nearest_atoms_Å": {"O": [2.17, 2.17, 2.17, 2.17, 2.36, 2.36, 2.37, 2.36]}, "guest_off_its_site_Å": 0.0, "largest_move_of_a_host_atom_Å": 0.09, "the_cell's_moment_μB": 0, "highest_filled_orbital": {"eV": 0.03, "percent_on_the_guest": 0}, "lowest_empty_orbital": {"eV": 6.46, "percent_on_the_guest": 0}}}}, "DD-RSH-CAM": {"moments_and_shares": "Hirshfeld's and Voronoi's, in our DFT code", "nearest_atoms_of_the_replaced_atom_Å": {"O": [2.14, 2.14, 2.14, 2.14, 2.27, 2.27, 2.27, 2.27]}, "by_charge": {"+1": {"nearest_atoms_Å": {"O": [2.08, 2.09, 2.15, 2.22, 2.22, 2.27, 2.46, 2.6]}, "guest_off_its_site_Å": 0.27, "largest_move_of_a_host_atom_Å": 0.98, "the_cell's_moment_μB": 0, "highest_filled_orbital": {"eV": -0.02, "percent_on_the_guest": 0}, "lowest_empty_orbital": {"eV": 7.24, "percent_on_the_guest": 1}}, "0": {"nearest_atoms_Å": {"O": [2.13, 2.18, 2.19, 2.2, 2.25, 2.27, 2.32, 2.71]}, "guest_off_its_site_Å": 0.14, "largest_move_of_a_host_atom_Å": 0.33, "the_cell's_moment_μB": 1, "moment_on_the_guest_μB": 0.01, "highest_filled_orbital": {"eV": 0.0, "percent_on_the_guest": 0}, "lowest_empty_orbital": {"eV": 3.56, "percent_on_the_guest": 1}}, "-1": {"nearest_atoms_Å": {"O": [2.18, 2.18, 2.18, 2.18, 2.36, 2.36, 2.36, 2.36]}, "guest_off_its_site_Å": 0.0, "largest_move_of_a_host_atom_Å": 0.09, "the_cell's_moment_μB": 0, "highest_filled_orbital": {"eV": 0.02, "percent_on_the_guest": 0}, "lowest_empty_orbital": {"eV": 7.99, "percent_on_the_guest": 0}}}}}, "structure": {"host": {"relaxed_in": "r²SCAN", "relaxed_by": "our DFT code", "origin_choice": 2, "cell": {"a": 6.623, "c": 5.988}, "sites": [["Zr", "4a", 0, 0.75, 0.125], ["Si", "4b", 0, 0.25, 0.375], ["O", "16h", 0, 0.066, 0.1958]], "starting_structure": "a measured one from the Crystallography Open Database"}, "defect_in_r²SCAN": {"supercell_vectors_Å": [[6.623, -6.623, 5.988], [6.623, 6.623, 5.988], [-6.623, -6.623, 5.988]], "the_16_nearest_atoms_from_the_guest_by_charge_Å": {"0": [["O", 0.03, -2.1, 0.3], ["O", -2.1, 0.07, -0.5], ["O", 0.03, 2.16, 0.23], ["O", 2.11, 0.09, -0.51], ["O", -1.24, 0.05, 1.91], ["O", 1.28, 0.04, 1.91], ["O", 0.03, -1.11, -2.03], ["O", -0.11, 1.4, -2.3], ["Si", 0.02, 0.04, 2.92], ["Si", 0.01, 0.0, -3.18], ["Zr", -3.29, 0.05, 1.39], ["Si", 0.02, -3.28, 1.4], ["Si", 0.03, 3.32, 1.37], ["Zr", 3.32, 0.06, 1.39], ["Zr", 0.03, -3.25, -1.58], ["Si", -3.29, 0.05, -1.59]], "-1": [["O", 2.12, 0.0, -0.39], ["O", 0.0, -2.12, 0.4], ["O", -2.12, 0.0, -0.39], ["O", 0.0, 2.12, 0.39], ["O", 0.0, 1.26, -2.0], ["O", 0.0, -1.26, -2.0], ["O", 1.26, 0.0, 2.0], ["O", -1.26, 0.0, 2.0], ["Si", 0.0, 0.0, -3.01], ["Si", 0.0, 0.0, 3.01], ["Zr", 3.29, 0.0, 1.49], ["Zr", 0.0, -3.29, -1.49], ["Zr", -3.29, 0.0, 1.49], ["Zr", 0.0, 3.29, -1.49], ["Si", 3.31, 0.0, -1.49], ["Si", -3.31, 0.0, -1.49]]}}}, "notes": {"on all the methods": ["Charges from +1 to −3 were calculated, in a supercell of 96 atoms whose images lie 11.1 Å apart. There, at one mean-value k-point, away from Γ, VASP relaxed 37 defect structures with PBEsol, and then, with r²SCAN, the best at each charge that the defect held. A relaxation stops, often at its first step in the second functional, once it is predicted to gain under 4 meV more in the first or 8 meV in the second (16 after its first step), and that gain is counted. One that runs out of steps may have up to 50 meV left. The size correction (after Kumagai and Oba) uses a static permittivity of 11.9 to 12.6 by axis. Of the structures in PBEsol, 16 began from random distortions, at charges of +1 and −1, and twelve of these came to no usable end. Where PBEsol left other forms near the best there, the lowest few were relaxed in r²SCAN too. That stage found no clearly lower state that is counted.", "Only the nearest neighbours are listed, so longer bonds may be left out.", "Every value leaves out spin–orbit coupling, which in r²SCAN hardly changes the host's gap.", "The host was relaxed with its symmetry kept. On a coarser k-mesh that both codes took, VASP's gap with the supercell's PAW files differs from our DFT code's in HSE06 by +0.007 eV (+0.1%), and in DD-RSH-CAM by +0.024 eV (+0.3%).", "DD-RSH-CAM's share of exact exchange comes from the electronic permittivity in r²SCAN, and wasn't made self-consistent. Fitted to the screening in the random-phase approximation on r²SCAN's bands, its inverse range is 1.47 Å⁻¹.", "The search can still miss a lower structure. In 91 settled defects of a random sample, twelve further random starting structures at each charge that they held lowered the least energy at some Fermi level by over 0.1 eV in 11, in r²SCAN's first supercell. The median of those falls was 0.4 eV (17% of the gap), and the largest 1.9 eV. Counting unstable charges too, 27 of 424 states fell by over 0.1 eV. This record's values include no such further random structures.", "To scale any error here, 0.1 eV is 1.6% of this crystal's gap in HSE06. The tests and other runs of ours that the methods' notes cite mostly used earlier builds of the programs."], "on r²SCAN": ["Aligned by the mean electrostatic potential, HSE06's valence-band top lies 0.82 eV below r²SCAN's, and its conduction-band bottom 0.40 eV above r²SCAN's, whose gap is 5.23 eV with the supercell's settings. Unless it is said below, a deep level stays put while those edges move, so its depth changes by that edge's shift.", "With r²SCAN, VASP also relaxed the states that are stable or nearly so in a larger supercell, of 252 atoms whose images lie 14.5 Å apart, and corrected them likewise. That changed their energies by 0.00 eV at +1, 0.00 eV at 0 with the hole trapped and +0.01 eV at −1. The results include those changes, while the structures and the relaxation that follows a capture are the first cell's. Any other charge takes the change of the nearest one that was repeated without a trapped carrier. Counting from the valence-band top, the first cell alone gave (0/−1) at 0.88 eV.", "At the level (0/−1) the hole is localised on a single O (one with 1 In, 1 Si and 1 Zr neighbours). Its energy is taken from the orbital that it empties, in the distorted cell with that orbital filled, since r²SCAN would spread it out, and moves with the valence-band top from r²SCAN to HSE06. It isn't known whether the defect can turn positive, since no starting structure put a second hole into the first one's distortion.", "At a charge of −1, it has 8 O at 2.16 to 2.36 Å, where Zr had 8 O at 2.14 to 2.27 Å. At a charge of 0 the defect has the localised hole. 63% of its orbital is on one O, with 23% in all on two more O nearby. The first O's bond to Si, of 1.61 Å, lengthens by 0.05 Å, its bond to Zr, of 2.09 Å, lengthens by 0.09 Å, and its bond to In, of 2.36 Å, lengthens by 0.33 Å. The O moves 0.26 Å relative to those neighbours.", "At a charge of 0 the defect can capture an electron from the conduction-band bottom, which frees 5.56 eV. The atoms then move, by 2.4 amu^½ Å in mass-weighted distance, and give 1.25 eV to phonons, so the emission peaks at 4.31 eV. Of that relaxation, 0.33 eV is the correction for the cell's size, mostly for the ions' polarisation beyond it. The motion and its forces are only those within the cell. By the forces that set off that motion, the phonons' mean energy is 69 meV, and so the Huang–Rhys factor is 18. That makes the band 0.69 eV wide at half its height in the cold, and 0.74 eV at 300 K. The two states' parabolas cross 3.7 eV up, which is the classical barrier to capture without light. Any error in HSE06's gap passes into these energies. Stiff modes rule the phonons' mean energy, so the Huang–Rhys factor is a lower bound. The electron is taken from its band's edge, though by this method it first traps itself in this crystal, by 0.57 eV, which would lower the zero-phonon line by as much. In our tests of an earlier version of this method in GaN, emission peaks were 0.15 to 0.9 eV too low, or 4 to 26% of its gap.", "By this method a hole also traps itself in the perfect crystal, by 0.32 eV, so no more than the rest of its depth binds it to the defect.", "O₂ is taken as no richer than at 1000 K and 1 bar, and all else is at 0 K. With the Fermi level less than 3.04 eV below the conduction-band bottom its energy is below zero, so it would form until it had pushed the Fermi level back.", "HSE06 often makes so wide a gap too narrow, by a few tenths of an eV or, in the widest, by over 2 eV, so levels may lie further from one edge or both than is given, and one just inside the true gap may be missed. The edges' error also passes into the formation energies of charged states, and of those with a shallow or localised carrier.", "The chemical potentials rest on energies at 0 K in r²SCAN, by our DFT code, of the elements, the host and any competing phases, each relaxed within its symmetry and searched for lower magnetic states in small cells. Those phases were picked from lists of known and predicted crystals by earlier calculations and learned potentials' estimates, so one may have been missed. Unmeasured cells that seem to be only the host with a little of the guest weren't counted.", "The formation energy depends only on the difference between the two chemical potentials, and other pairs may give the same."], "on HSE06": ["Our DFT code then relaxed the perfect cell and three of the defect's structures in HSE06, on the same lattice. The perfect cell's atoms moved by up to 0.01 Å, which gained 0.01 eV, and the defect's structures were given the same moves beforehand. The valence-band top and the gap of 6.46 eV are HSE06's by our DFT code for the crystal's own cell, whose atoms were relaxed likewise, but on a k-mesh and with its symmetry kept. That widened the gap by 0.01 eV.", "At each structure's end our DFT code searched for a lower electronic state, with the net spin free. The atoms were held in that search, so it can miss a state that is lower only once they have moved. For the states that count it found none more than 0.03 eV lower.", "With r²SCAN, VASP also relaxed the states that are stable or nearly so in a larger supercell, of 252 atoms whose images lie 14.5 Å apart, and corrected them likewise. That changed their energies by 0.00 eV at +1, 0.00 eV at 0 and +0.01 eV at −1. HSE06 wasn't run in that cell, and its energies at those charges are given the same changes. Any other charge takes the change of the nearest one that was repeated without a trapped carrier. Where its own hole is spread and not trapped, that state takes the change of the one without it.", "As the Fermi level rises through the gap, the defect's charge goes from +1 to −1. (+1/−1) lies 0.53 eV above the valence-band top and 5.92 eV below the conduction-band bottom. It takes more than one electron at once, but there the charge 0 lies 0.07 eV higher, so near that a negative U isn't shown.", "Counting from the valence-band top, the study from r²SCAN's energies, in HSE06's gap of 6.45 eV on r²SCAN's structure, has (0/−1) at 0.89 eV. That study's energy at a charge of 0 isn't plain r²SCAN's, whose self-interaction tends to spread a carrier. The trapped hole's energy is taken from its orbital, as calculated in the same structure without that carrier.", "At a charge of −1, it has 8 O at 2.17 to 2.37 Å, where Zr had 8 O at 2.14 to 2.27 Å.", "The defect's own relaxation in HSE06 gained 0.08 eV at +1, 0.01 eV at 0 and 0.01 eV at −1. With self-interaction taken out, the study in r²SCAN traps a hole 0.89 eV from the valence-band top, at a charge of 0. Methods can differ by half an eV or more on such a carrier, even on one structure.", "The following capture's numbers are only for information, and aren't settled, since one of its two states isn't counted as stable. At a charge of 0 the defect can capture an electron from the conduction-band bottom, which frees 5.99 eV. The atoms then move, by 2.5 amu^½ Å in mass-weighted distance, and give 1.35 eV to phonons, so the emission peaks at 4.64 eV. Of that relaxation, 0.32 eV is the correction for the cell's size, mostly for the ions' polarisation beyond it. The motion and its forces are only those within the cell. By the forces that set off that motion, the phonons' mean energy is 71 meV, and so the Huang–Rhys factor is 19. That makes the band 0.73 eV wide at half its height in the cold, and 0.78 eV at 300 K. The two states' parabolas cross 4.0 eV up, which is the classical barrier to capture without light. Any error in HSE06's gap passes into these energies. This capture is at the level (0/−1), 0.47 eV above the valence-band top and 5.99 eV below the conduction-band bottom. That isn't among the levels above, since the state at a charge of 0 misses being stable by 0.07 eV where it comes nearest. In that state, with one unpaired electron and 62% of the atoms' spin on one O, it has 7 O at 2.13 to 2.32 Å, where Zr had 8 O at 2.14 to 2.27 Å (of which 1 O is now 2.70 Å away).", "No starting structure put a second hole into the first one's distortion, so a state with two may lie lower than any here, which would deepen its level or add one.", "HSE06 often makes so wide a gap too narrow, by a few tenths of an eV or, in the widest, by over 2 eV, so levels may lie further from one edge or both than is given, and one just inside the true gap may be missed.", "This In has no valence electron left to give once the defect's charge is −1, so at +1 the further holes are on the host's atoms."], "on DD-RSH-CAM": ["Our DFT code then relaxed the perfect cell and three of the defect's structures in DD-RSH-CAM, on the same lattice. The perfect cell's atoms moved by up to 0.01 Å, which gained 0.12 eV, and the defect's structures were given the same moves beforehand. The valence-band top and the gap of 8.00 eV are DD-RSH-CAM's by our DFT code for the crystal's own cell, whose atoms were relaxed likewise, but on a k-mesh and with its symmetry kept. That narrowed the gap by 0.01 eV. DD-RSH-CAM's share of exact exchange falls from 100% at short range to 26% at long range, which is the inverse of the crystal's electronic permittivity, and is half way between at 0.3 Å. Where a band edge is made of d levels whose shell isn't full, DD-RSH-CAM's gap can be far too wide: by 1 to 3 eV in the monoxides from MnO to NiO (Liu et al., 2020, J. Phys.: Condens. Matter 32, 015502). In our tests it is 0.7 eV too wide in TiO₂, whose shell is empty, and in LiCoO₂, whose cobalt has no moment, it is 6.5 eV where HSE06 gives 4.2.", "At each structure's end our DFT code searched for a lower electronic state, with the net spin free. The atoms were held in that search, so it can miss a state that is lower only once they have moved. For the states that count it found none more than 0.03 eV lower.", "With r²SCAN, VASP also relaxed the states that are stable or nearly so in a larger supercell, of 252 atoms whose images lie 14.5 Å apart, and corrected them likewise. That changed their energies by 0.00 eV at +1, 0.00 eV at 0 and +0.01 eV at −1. DD-RSH-CAM wasn't run in that cell, and its energies at those charges are given the same changes. Any other charge takes the change of the nearest one that was repeated without a trapped carrier. Where its own hole is spread and not trapped, that state takes the change of the one without it.", "As the Fermi level rises through the gap, the defect's charge goes from +1 to 0, then −1. (+1/0) lies 1.52 eV above the valence-band top and 6.47 eV below the conduction-band bottom. (0/−1) lies 1.58 eV above the valence-band top and 6.41 eV below the conduction-band bottom.", "Counting from the valence-band top, the study from r²SCAN's energies, in HSE06's gap of 6.4 eV, has (0/−1) at 0.89 eV. That puts (0/−1) 5.56 eV below HSE06's conduction-band bottom. That study's energy at a charge of 0 isn't plain r²SCAN's, whose self-interaction tends to spread a carrier. The trapped hole's energy is taken from its orbital, as calculated in the same structure without that carrier.", "At a charge of −1, it has 8 O at 2.18 to 2.36 Å, where Zr had 8 O at 2.15 to 2.26 Å. At a charge of 0, with one unpaired electron and 78% of the atoms' spin on one O, it has 7 O at 2.13 to 2.32 Å, where Zr had 8 O at 2.15 to 2.26 Å (of which 1 O is now 2.71 Å away). At a charge of +1, it has 7 O at 2.08 to 2.46 Å, where Zr had 8 O at 2.15 to 2.26 Å (of which 1 O is now 2.60 Å away), and lies 0.3 Å off the site, and one O atom has moved 1.0 Å off its site, and two O have formed a bond of 1.43 Å.", "The defect's own relaxation in DD-RSH-CAM gained 0.18 eV at +1, 0.06 eV at 0 and 0.01 eV at −1. With self-interaction taken out, the study in r²SCAN traps a hole 0.89 eV from the valence-band top, at a charge of 0. Methods can differ by half an eV or more on such a carrier, even on one structure.", "At a charge of 0 the defect can capture an electron from the conduction-band bottom, which frees 6.41 eV. The atoms then move, by 2.7 amu^½ Å in mass-weighted distance, and give 1.55 eV to phonons, so the emission peaks at 4.87 eV. Of that relaxation, 0.34 eV is the correction for the cell's size, mostly for the ions' polarisation beyond it. The motion and its forces are only those within the cell. By the forces that set off that motion, the phonons' mean energy is 73 meV, and so the Huang–Rhys factor is 21. That makes the band 0.79 eV wide at half its height in the cold, and 0.84 eV at 300 K. The two states' parabolas cross 3.8 eV up, which is the classical barrier to capture without light. Any error in DD-RSH-CAM's gap passes into these energies. Stiff modes rule the phonons' mean energy, so the Huang–Rhys factor is a lower bound. This hybrid's light, as it's calculated here, wasn't checked against measurement.", "No starting structure put a second hole into the first one's distortion, so a state with two may lie lower than any here, which would deepen its level or add one.", "The charge 0 is stable by only 0.03 eV, which is within this method's error, so it may not be stable at all. In the study in r²SCAN, the last hole at a charge of +1 is bound hardly more deeply, if at all, than one that traps itself in the perfect crystal, which gains 0.32 eV with its self-interaction avoided. So it may belong or pass to the host, and that charge may not be stable.", "The search can miss holes that are trapped on separate anions, and the hybrid was given a further start for them only where its notes say so, on one choice of atoms. So a state with several holes may lie lower than any here, by some tenths of an eV or more, which would move or add levels on the valence band's side.", "This In has no valence electron left to give once the defect's charge is −1, so at +1 the further holes are on the host's atoms."]}, "run_times": ["HSE06 single point, with a search for lower states, in our DFT code, 2 runs (96 atoms): 364 to 385 s each on 8 vCPUs (AMD EPYC, Intel Xeon).", "HSE06 relaxation, with a search for lower states, in our DFT code, 4 runs (96 atoms): 219 to 1,426 s each on 8 vCPUs (AMD EPYC, Intel Xeon).", "HSE06 band edges of the host in our DFT code (12 atoms): 14 s on 16 vCPUs (AMD EPYC).", "HSE06 relaxation of the host's own cell in our DFT code (12 atoms): 37 s on 8 vCPUs (Intel Xeon).", "HSE06 band edges of the host in our DFT code (12 atoms): 145 s on 8 vCPUs (Intel Xeon).", "DD-RSH-CAM single point, with a search for lower states, in our DFT code, 2 runs (96 atoms): 270 to 680 s each on 8 vCPUs (AMD EPYC).", "DD-RSH-CAM relaxation, with a search for lower states, in our DFT code, 4 runs (96 atoms): 500 to 3,955 s each on 8 vCPUs (AMD EPYC, Intel Xeon).", "DD-RSH-CAM band edges of the host in our DFT code (12 atoms): 18 s on 16 vCPUs (AMD EPYC).", "DD-RSH-CAM relaxation of the host's own cell in our DFT code (12 atoms): 68 s on 8 vCPUs (AMD EPYC).", "DD-RSH-CAM band edges of the host in our DFT code (12 atoms): 216 s on 8 vCPUs (Intel Xeon).", "HSE06 single point of a reference in our DFT code, 2 runs (1 to 2 atoms): 26 to 41 s each on 8 vCPUs (AMD EPYC).", "r²SCAN single point, with a search for lower states, in our DFT code, 3 runs (96 atoms): 43 to 118 s each on 8 vCPUs (AMD EPYC, Intel Xeon).", "r²SCAN single point of a reference in our DFT code, 2 runs (1 to 2 atoms): 4 to 8 s each on 8 vCPUs (AMD EPYC)."]}